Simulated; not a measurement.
{"formula": "K3Ca2TcO6", "space_group": "C2/m", "property": "Bader charges", "method": {"name": "r²SCAN, with Bader's analysis of the density", "program": "our DFT code", "known_error": "In our tests on over 100 crystals, our DFT code's and VASP's mean charges of an element differed by 0.01 e in the median, and by about 0.3 e at most, in perchlorates, where our DFT code's match a calculation with all the electrons."}, "notes": ["Sites are numbered by element in the order of the structure's list, and are given only where an element's atoms differ by 0.05 e or more.", "A Bader charge is not an oxidation state: in a salt it's usually smaller, and in an alloy it also counts how the atoms share the space.", "Our own script averages the atoms' charges, and gives any maximum of the density on a bond between two like atoms of a non-metal or metalloid to those atoms.", "The remaining notes are on the crystal's structure and ground state.", "r²SCAN can choose the wrong magnetic order, or give one to a crystal that really has none."], "caution": "The crystal's structure or ground state is in some doubt; see the notes after the results.", "structure": {"cell": {"a": 5.82, "b": 9.963, "c": 6.378, "beta": 108}, "sites": [["K", "2a", 0, 0, 0], ["K", "4g", 0, 0.3322, 0], ["Ca", "4h", 0, 0.1647, 0.5], ["Tc", "2d", 0, 0.5, 0.5], ["O", "4i", 0.2668, 0, 0.6889], ["O", "8j", 0.2034, 0.3575, 0.6821]], "relaxed_in": "r²SCAN", "starting_structure": "a calculated one from the Alexandria database"}, "values": {"mean_charges_e": {"K": 0.81, "Ca": 1.55, "Tc": 2.27, "O": -1.3}, "charges_of_unlike_sites_e": {"O1": -1.33, "O2": -1.28}, "mean_basin_volumes_Å3": {"K": 17.8, "Ca": 11.8, "Tc": 10.2, "O": 14.8}}, "ground_state": {"method": "r²SCAN", "program": "our DFT code", "energy_above_hull_meV_per_atom": 11, "magnetic_order": "antiferromagnetic", "kind_of_order_is_decided_in_this_method": false}, "notes_on_the_results": {"notes": ["The remaining notes are on the crystal's structure and ground state.", "The magnetic order is undecided, since the lowest states are too close to rank with confidence.", "The gap depends on the order: in r²SCAN and on the same k-points, another state, with a net moment of 2.0 μB per formula unit, has a gap that is 0.16 eV narrower.", "Without a U, the gap in r²SCAN of a compound with moments on an open d shell can be several times too narrow."]}, "run_times": {"this_property": ["Our DFT code, r²SCAN single point with Bader charges (24 atoms, 120 k-points, spin-polarised): 62 s on 16 vCPUs (Intel Xeon)."]}}